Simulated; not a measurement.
{"film": "amorphous Sn–Zn oxide (Sn:Zn = 1:1)", "defect": "an oxygen vacancy", "series": "Oxygen vacancies in amorphous Sn–Zn oxide (Sn:Zn = 1:1), from site to site", "method": "Plane-wave PAW DFT in our DFT code, at the one k-point (¼, ¼, ¼) and at the film's own fixed lattice. r²SCAN found the structures, with the middle of a smooth cutoff at 330 eV in the searches and then at 540 eV. HSE06, DD-PBE0 and HISS are single points at those structures, at 510 eV. DD-PBE0 has 1/ε∞ = 0.263 of exact exchange, by the film's calculated ε∞, and HISS is a double range-separated hybrid. An even number of electrons was relaxed without spin, and then tested for a lower magnetic state in r²SCAN, but in the hybrids only at saddles with a narrow gap. \"HSE06, relaxed\" is no single point, but has each structure converged again in HSE06. At each charge DFT relaxed starting structures about the site, and for a full shell that stayed there a learned potential proposed more. The lowest form at the site was taken, which needn't be the lowest in the cell. Where hops were searched, it then settled, step by step, into any lower minimum that it reaches with its electrons kept, either over less than 0.2 eV or, if that minimum is no hop away, by a way no higher than its lowest hop. Values are for the settled form unless they say otherwise. A vacancy lies at that O site of the perfect film which is left over when all O are matched to those by the least movement, so it can move while trapped electrons stay on some of the same metals. An ionised one often settles at another site, and its main level then includes that move. Annealing, which wasn't done, would let an ionised one find lower sites and the glass close up further about it, and so raise its levels. Where no other start held two electrons, some moved metals or an O by 1 to 3 Å to make room for them, and how fast such a form arises is unknown. A formation energy has the Fermi level at the conduction edge, counts O from ½O₂ and H from ½H₂ at rest, and has Kumagai and Oba's correction for a charge's images. A level (q/q′) is the Fermi level at which those charges tie. Levels are counted from the same method's conduction edge in the perfect cell, with its atoms at rest, so a negative one is in the gap and a positive one in the band. That edge is at Γ, from a 2×2×2 mesh. Electrons that spread over more than a quarter of the atoms are the band's, and give no value. Atoms' shares and charges, lengths and harmonic wavenumbers are r²SCAN's. A free energy adds the ideal gas and three modes for each atom that comes or goes, and no other change in the film's vibrations or edges. To see whether the glass itself had relaxed, each full shell's form was undone, with any missing O put back in the best of up to 25 holes. A form one hop away wasn't, and may include such a gain. It's the end of one of the lowest few hops, and others may end lower. A metal counts as bonded to O and to H within 2.6 and 2.35 Å for Sn and 2.5 and 2.25 Å for Zn. A bond to O is broken or made if it passes that by 0.15 Å on both sides. Coordinates are in Å from the O, the vacant site, the H or the middle of two H.", "film's_making": "The film is modelled by 6 cubic and periodic cells of 155 atoms, with no surface and no hydrogen of their own. They're fully oxidised (Sn at +4, Zn at +2), so no cation dopes them, and they have no carriers. A learned potential cooled each from a melt, at 30 K/ps from 1,900 to 700 K, at no pressure. Its cations began mixed at random, and cells so small can't show whether they would separate. r²SCAN relaxed the cells to zero pressure, though a cube keeps a shear stress, mostly of 1 to 2 GPa, and aged them: it put a vacancy (neutral, and +2) or a proton at each O, or a hydride beside each metal atom, relaxed, undid that and relaxed again, and kept forms that were over 0.04 eV lower with no O–O or metal–metal bond. A wider search can still find lower ones. A sputtered or ALD film isn't made so, and its structure may differ.", "known_errors": "A random sample of defects was repeated, across some tens of amorphous oxides of In or Sn with various other cations. At the same structures, 34 r²SCAN levels differed in VASP by 0.03 eV, and 70 formation energies by 0.05 (root mean squares; 2 and 4% of the gap). From each method's conduction edge, 136 levels lay on average 0.53 eV higher in r²SCAN than in the RPA with G₀W₀'s edge, and 0.38 higher in HSE06 (20 and 14% of G₀W₀'s gap). DD-PBE0's and HISS's differed from the RPA's by 2 and 4% of it (root mean squares), though their gaps are 19 and 23% wider. None of those was a one-electron level, or that of a hydroxyl's own search. The following tests are of the same methods in amorphous In–Ga–Zn oxides, and not in this film. At 34 sites r²SCAN's search was repeated with twice the effort and another seed. Of their 60 forms, 49 kept their energy within 0.05 eV. Seven came out lower, by up to 0.4 eV (about 30% of r²SCAN's gap), and four higher, by up to 0.75. Forms in five compositions were relaxed again in cells eight times as large, in r²SCAN at the lower cutoff and with no new search. Some bare vacancies then gave their electrons to the band, and fell by 0.4 to 1.5 eV (30% of r²SCAN's gap or more), so the small cell can hold forms that a film wouldn't. They were all three neutral ones whose filled level lay within 0.3 eV of the conduction edge, three of 13 from there to 0.7, and seven of nine at +1 within 0.6, but none of 13 deeper forms. With electrons kept at the defect, 39 levels moved by 0.05 eV (root mean square; 4% of that gap), and 81 formation energies by 0.06, but 20 others, in which more than five atoms move over 0.5 Å, by 0.18 (15%). Where the ionised vacancy barely stays at its site, how far it settles depends on the search. ", "lab_check": "Nothing that this method gives for defects in this film has been checked against measurements. Against six measured amorphous oxides with Sn or Mg, HSE06's gaps were on average 31% too narrow, and HISS's and DD-PBE0's 12 and 15% off (root mean squares). What follows is of the same method in oxides of In, Ga and Zn alone. We found no measured thermodynamic level or formation energy of this defect in an amorphous film, so those and their trends with composition are unchecked. In crystalline ZnO, each method makes the vacancy deep, with no stable +1 charge, as is observed. Its filled level's depth there was 32% (1.0 eV) less than its absorption peak's energy in HSE06, which misses our bar of 0.8 eV, and 9 to 11% less in DD-PBE0 and HISS. With no bar set, 53 neutral vacancies' filled levels in amorphous InGaZnO₄ were compared with the mean optical depths of states in two sorts of transistor, which were put down to vacancies only by comparison with DFT. On average HSE06's were 17 and 31% too shallow, DD-PBE0's 36 and 13% too deep, and HISS's within 15%. HSE06's gap of amorphous InGaZnO₄ is 21% under measured ones, and DD-PBE0's and HISS's are 8 to 9% over.", "cell": {"atoms": "Sn31 Zn31 O93", "side_Å": 12.39, "film's_density_g/cm³": 6.2}, "site": "cell 2, site 137 (Sn2Zn), an O that was chosen at random, apart from its cell's others", "that_O_in_the_perfect_film": {"its_metals_(and_how_many_O_each_has)": "Zn at 2.01 Å (4 O), Sn at 2.06 Å (6 O), Sn at 2.09 Å (6 O)", "Bader_charge_e": -1.32, "electron's_potential_energy_over_the_mean_at_O_eV": -0.03, "atoms_within_3.5_Å_xyz": "O 0.00 0.00 0.00; Zn 0.36 -1.71 1.00; Sn 1.89 0.70 -0.43; Sn -1.93 -0.09 -0.80; Zn 0.49 -1.63 -2.24; O 2.15 -0.87 -1.69; O -2.62 1.10 0.65; O -1.21 -0.73 -2.56; O 1.73 2.03 1.23; O 1.18 1.69 -2.09; O 0.29 -2.91 -0.52; O -1.03 -1.53 2.33; O -2.19 -2.09 -0.19; Zn -1.90 0.20 2.36; Zn -0.01 2.84 1.29; O 3.04 -0.35 0.91; O -0.76 1.69 2.62; Zn -0.56 1.47 -2.92; O -2.38 1.57 -1.94"}, "cell's_gap_eV": {"r²SCAN": 1.05, "HSE06": 2.16, "DD-PBE0": 2.98, "HISS": 3.07, "HSE06, relaxed": 2.27}, "calculated_static_permittivity_in_the_correction": 13.5, "charges": [{"charge": "+2", "starting_structures": "29, of which 7 went to another place or bonding", "film's_change": {"furthest_move": "O by 1.38 Å", "move_over_0.5_Å": "6 O, 2 Sn and 1 Zn", "bonds_broken": "2 Sn–O and 1 Zn–O", "bonds_made": "1 Sn–O and 2 Zn–O"}, "atoms_within_3.5_Å_xyz": "O -0.60 -0.17 -1.91; Zn 0.62 -2.09 1.12; Sn -2.33 -0.11 -0.99; Zn 0.73 -1.52 -2.18; O -2.56 0.99 0.61; O -0.85 -1.53 2.21; Sn 2.65 0.92 -0.41; O 0.33 -2.84 -0.56; O 2.36 -0.68 -1.63; Zn -1.83 0.14 2.31; O 1.85 2.05 1.12; O -0.62 1.61 2.45; O -2.26 -2.07 -0.35; Zn 0.08 2.87 1.17; O 1.63 1.93 -1.79; O 2.99 -0.52 0.99; Zn -0.60 1.53 -2.80", "formation_energy_eV": {"r²SCAN": 3.45, "HSE06": 3.5, "DD-PBE0": 4.24, "HISS": 4.56, "HSE06, relaxed": 3.6}, "of_which_the_images'_correction_in_r²SCAN_eV": 0.33, "a_lower_form_one_hop_away": {"hop": "the vacancy moves", "barrier_in_r²SCAN_eV": 0.2, "formation_energy_eV": {"r²SCAN": 2.72, "HSE06": 2.88, "DD-PBE0": 3.62, "HISS": 4.04}}}, {"charge": "+1", "starting_structures": "5, of which 1 gave electrons to the conduction band", "trapped_electrons": {"of_the_highest_filled_level": "Sn with 5 O has 28% (and gains 0.52 e)"}, "film's_change": {"furthest_move": "Zn by 1.55 Å", "move_over_0.5_Å": "3 Zn, 3 O and 1 Sn", "bonds_broken": "2 Sn–O and 3 Zn–O", "bonds_made": "1 Sn–O and 5 Zn–O"}, "trapped_electrons'_Kohn–Sham_level_eV": {"r²SCAN": -0.33, "HSE06": -0.77, "DD-PBE0": -1.5, "HISS": -1.26, "HSE06, relaxed": -0.96}, "formation_energy_eV": {"r²SCAN": 3.85, "HSE06": 3.73, "DD-PBE0": 4.13, "HISS": 4.51, "HSE06, relaxed": 3.78}, "of_which_the_images'_correction_in_r²SCAN_eV": 0.14}, {"charge": "0", "starting_structures": "40, of which 9 gave electrons to the conduction band", "trapped_electrons": {"of_the_highest_filled_level": "Sn with 5 O has 32% (and gains 1.04 e)"}, "film's_change": {"furthest_move": "Zn by 1.61 Å", "move_over_0.5_Å": "3 Zn, 4 O and 1 Sn", "bonds_broken": "1 Sn–O and 3 Zn–O", "bonds_made": "1 Sn–O and 5 Zn–O"}, "atoms_within_3.5_Å_xyz": "Sn 1.68 0.62 -0.43; Sn -2.19 -0.12 -0.94; O -2.49 1.02 0.64; O 2.09 -1.03 -1.51; Zn 0.47 -1.74 -2.14; O -0.75 -1.65 2.15; Zn -1.72 0.06 2.29; O -1.22 -0.76 -2.54; O -0.48 1.54 2.46; Zn 0.73 -2.67 1.18; O -2.21 -2.09 -0.24; O 1.16 1.18 -2.61; Zn 0.11 2.89 1.25; O 0.27 -3.11 -0.63; O 3.14 -0.15 0.99; Zn -0.66 1.29 -3.08; O 2.02 2.54 1.11", "trapped_electrons'_Kohn–Sham_level_eV": {"r²SCAN": -0.43, "HSE06": -0.95, "DD-PBE0": -1.68, "HISS": -1.41, "HSE06, relaxed": -1.04}, "formation_energy_eV": {"r²SCAN": 3.82, "HSE06": 3.48, "DD-PBE0": 3.53, "HISS": 3.92, "HSE06, relaxed": 3.48}, "a_lower_form_one_hop_away": {"hop": "the vacancy moves", "barrier_in_r²SCAN_eV": 0.8, "formation_energy_eV": {"r²SCAN": 2.87, "HSE06": 2.62, "DD-PBE0": 2.67, "HISS": 3.07, "HSE06, relaxed": 2.62}}}], "level_(+2/0)_from_the_conduction_edge_eV": {"r²SCAN": 0.18, "HSE06": -0.01, "DD-PBE0": -0.35, "HISS": -0.32, "HSE06, relaxed": -0.06}, "that_level_with_the_lower_forms_one_hop_away_eV": {"r²SCAN": 0.07, "HSE06": -0.13, "DD-PBE0": -0.48, "HISS": -0.48}, "stable_charge_at_the_conduction_edge,_before_any_hop": {"r²SCAN": "+2", "HSE06": "0", "DD-PBE0": "0", "HISS": "0", "HSE06, relaxed": "0"}, "those_methods_agree_on_it": false, "levels_with_every_charge_at_the_chosen_site_eV": {"(+2/+1)": {"r²SCAN": 0.39, "HSE06": 0.23, "DD-PBE0": -0.1, "HISS": -0.05, "HSE06, relaxed": 0.19}, "(+1/0)": {"r²SCAN": -0.03, "HSE06": -0.25, "DD-PBE0": -0.6, "HISS": -0.59, "HSE06, relaxed": -0.3}}, "correlation_energy_U_there,_the_second_electron's_level_less_the_first's_eV": {"r²SCAN": -0.42, "HSE06": -0.48, "DD-PBE0": -0.5, "HISS": -0.54, "HSE06, relaxed": -0.48}, "notes": ["At charge +1, in r²SCAN, the highest filled level lies over the conduction edge or within 0.6 eV of it, so in a larger cell the band may take its electrons."], "note_on_the_runs": "A run of rough relaxations has up to four, with the time of all and the steps of the longest.", "run_times": ["rough r²SCAN relaxations of a search, in our DFT code, 40 runs (154 to 155 atoms): 44 to 2,726 s each on 4 vCPUs (AMD EPYC, Intel Xeon).", "relaxations with a learned potential, and not DFT, 2 runs (154 atoms): 6 to 7 s each on one shared H100.", "r²SCAN relaxation and single point, in our DFT code, 5 runs (154 to 155 atoms): 162 to 471 s each on 8 vCPUs (AMD EPYC, Intel Xeon).", "single points in HSE06, DD-PBE0, HISS, with the search for lower states, in our DFT code, 4 runs (154 to 155 atoms): 36 to 127 s each on one H100.", "HSE06 relaxation and single point, in our DFT code, 4 runs (154 to 155 atoms): 20 to 65 s each on one H100.", "the molecule O₂ in each method, in our DFT code (2 atoms): 215 s on 8 vCPUs (AMD EPYC).", "r²SCAN force constants by finite differences, in our DFT code (155 atoms): 235 s on 8 vCPUs (Intel Xeon).", "single points in r²SCAN, HSE06, DD-PBE0, HISS, with the search for lower states, in our DFT code (155 atoms): 100 s on one H100.", "single points in HSE06, with the search for lower states, in our DFT code (155 atoms): 36 s on one H100."]}